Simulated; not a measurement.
{"formula": "Zr3TiCo3", "space_group": "C2/m", "property": "altermagnetism and spin splitting", "method": {"name": "r²SCAN", "program": "dft", "known_error": "Its classing of a given order agreed with a second analysis for all 137 antiferromagnets in our tests, so it is as sure as the calculated order and structure."}, "notes": ["The remaining notes are on the crystal's structure and ground state.", "r²SCAN puts the magnetic metals Cr, Fe and Co too low in energy beside many of their compounds, so one that has been made can seem unstable, most of all where that element is among its competing phases.", "r²SCAN can give a metal moments that are too large, or that the real one lacks, and can choose the wrong order."], "values": {"is_altermagnet": false, "largest_spin_moment_within_a_sphere_μB": 0.94}, "structure": {"cell": {"a": 9.814, "b": 4.117, "c": 12.05, "beta": 109.27}, "sites": [["Zr", "4i", 0.0016, 0, 0.1343], ["Zr", "4i", 0.1168, 0, 0.4249], ["Zr", "4i", 0.2248, 0, 0.7107], ["Ti", "4i", 0.2827, 0, 0.0933], ["Co", "4i", 0.3675, 0, 0.9365], ["Co", "4i", 0.3875, 0, 0.4286], ["Co", "4i", 0.4973, 0, 0.2768]], "relaxed_in": "r²SCAN", "starting_structure": "a calculated one from the Alexandria database"}, "ground_state": {"method": "r²SCAN", "program": "dft", "energy_above_hull_meV_per_atom": 119, "magnetic_order": "antiferromagnetic"}, "notes_on_the_results": {"notes": ["In the calculated order, spins are parallel out to 4.12 Å, and opposed in all of the Co2–Co2 pairs at 4.19 Å and in none at 4.72 Å. That leaves out the Co atoms with smaller moments. An element's sites are numbered as they come in the structure. The real crystal's pattern can be another.", "It isn't an altermagnet, since a translation takes one spin's atoms to the other's, which makes the two spins' bands the same at every k-point. None of the orders that were searched is one."]}}